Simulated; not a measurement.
{"formula": "Ta2MnPd8", "space_group": "C2/m", "property": "orbital make-up of the electronic states", "method": {"name": "r²SCAN, with Löwdin's projections of the states", "program": "our DFT code", "known_error": "In our tests on 61 crystals, our DFT code and VASP agreed within 0.05 eV on a centre and 1 point on a share nine times in ten, but another choice of orbitals often changes a share by 10 to 60% of itself, and typically moves a centre by 0.1 eV, or by 0.3 for an early metal's d and 0.7 for a metal's p."}, "notes": ["Our DFT code projects the states on free atoms' orbitals, made orthogonal by Löwdin's method, and our own script averages over energy, so counts and shares are approximate.", "A shell's centre is the mean energy of the middle 80% of its filled states, over all its element's atoms, and its marks are the means around their 10% and 90% points. Its count includes its share of the bonds, so a formally empty shell has one too.", "Energies are from the Fermi level, and states are counted down to −12 eV, or −17 for Ta 5d. A shell may have gaps between its marks, so its centre is a mean and needn't be a level. Weight in a distant band can pull a mark far out, and the centre too.", "Densities of states are of both spins, and are converged to about 5%, except beside narrow peaks and in dips. Those at the Fermi level are averaged over about 0.1 eV, so beside a steep edge they take in its tail.", "The rest of the states lies in shells that aren't named, such as most elements' outer s, or in no orbital, as between the atoms. Most metals' empty p shells aren't projected on, so their neighbours' counts and shares take in part of that weight.", "These states are calculated without spin–orbit coupling, which would split Ta 5d.", "The remaining notes are on the crystal's structure and ground state.", "r²SCAN can give a metal moments that are too large, or that the real one lacks, and can choose the wrong order."], "values": {"filled_shells": {"Ta 5d": {"electrons_per_atom": 3.7, "centre_eV": -3.32, "lower_mark_eV": -5.6, "upper_mark_eV": -0.4}, "Mn 3d": {"electrons_per_atom": 5.4, "centre_eV": -3.24, "lower_mark_eV": -4.9, "upper_mark_eV": -1.5}, "Pd 4d": {"electrons_per_atom": 9.2, "centre_eV": -3.37, "lower_mark_eV": -5.3, "upper_mark_eV": -1.4}}, "states_at_the_fermi_level_per_eV_per_atom": 0.53, "mean_states_per_eV_per_atom_in_ranges_from_the_fermi_level": {"−1.5 to 0 eV": 0.72, "−0.3 to 0 eV": 0.54, "0 to 0.3 eV": 0.44, "0 to 1.5 eV": 0.57}, "shares_at_the_fermi_level_percent": {"Pd 4d": 38, "Ta 5d": 35, "Mn 3d": 3, "the rest": 23}, "states_at_the_fermi_level_per_eV_per_atom_of_its_element": {"Ta 5d": 1.03, "Mn 3d": 0.2, "Pd 4d": 0.28}}, "structure": {"cell": {"a": 13.978, "b": 3.973, "c": 6.397, "beta": 107.21}, "sites": [["Ta", "4i", 0.2792, 0, 0.3388], ["Mn", "2a", 0, 0, 0], ["Pd", "4i", 0.0998, 0, 0.4566], ["Pd", "4i", 0.1797, 0, 0.9131], ["Pd", "4i", 0.3557, 0, 0.8027], ["Pd", "4i", 0.4568, 0, 0.2712]], "relaxed_in": "r²SCAN", "starting_structure": "a calculated one from the Alexandria database"}, "ground_state": {"method": "r²SCAN", "program": "our DFT code", "energy_above_hull_meV_per_atom": 93, "magnetic_order": "antiferromagnetic"}, "notes_on_the_results": {"notes": ["Within 1.5 eV of the Fermi level the density of states, per eV and atom and averaged over about 0.1 eV, is highest (1.27) at the lower end of that range. Within 1.5 eV of the Fermi level it is lowest (0.42) at the upper end of that range."]}, "run_times": {"this_property": ["Our DFT code, r²SCAN single point with density of states (22 atoms, 9×9×9 k-mesh, 17×17×17 k-mesh for the density of states, spin-polarised): 18 min on 16 vCPUs (Intel Xeon)."]}}